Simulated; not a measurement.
{"formula": "CaMg11Rh", "space_group": "C2/m", "property": "relaxed structure and formation energy", "method": {"name": "r²SCAN", "program": "dft", "known_error": "On alloys and other crystals with few anions or none in our tests, it missed measured formation enthalpies by 0.05 eV per atom and volumes by 1.5% on average. Its competing phases and elements may have used any of our builds. Put on one zero, their energies agreed within 0.13 meV per atom in nine of ten, but about one magnetic run in fifty ended in another state."}, "notes": ["A learned potential took the relaxation's first steps, and DFT finished it. No distortion of lower symmetry was looked for, except any that an order of spins or orbitals brings, so the crystal may be unstable against one.", "The hull is built from a list of measured and predicted phases of these elements, in the same method. Most of those were relaxed by a learned potential and then loosely by DFT, which in a few left the potential's cell as it was.", "In our tests the cohesive energies of 22 transition metals missed by 0.4 eV per atom on average, and a compound carries its elements' errors in proportion.", "The states at the Fermi level are averaged over about 0.1 eV.", "A label such as Mg1 counts that element's sites, in the structure's order.", "The formation energy is relative to fcc Ca, hcp Mg and fcc Rh.", "Our list of phases has no other structure of this formula, so none was compared."], "values": {"formation_energy_eV_per_atom": -0.115, "energy_above_hull_meV_per_atom": 43, "cohesive_energy_eV_per_atom": 2.14, "band_gap_eV": 0.0, "states_at_fermi_level_per_eV_per_atom": 0.49, "unenhanced_sommerfeld_coefficient_mJ_per_K2_per_mol_of_atoms": 1.16, "density_g_per_cm3": 2.33, "volume_Å3_per_atom": 22.5, "magnetic_order": "none", "dimensions_of_bonding": 3, "is_polar": false, "nearest_neighbours_Å": {"Mg–Rh": 2.79, "Mg–Mg": 2.87, "Ca–Mg": 3.52}, "neighbours": {"Ca": "18 Mg at 3.52 to 3.85 Å and 2 Rh at 3.86 Å", "Mg1": "2 Rh at 2.87 Å, 8 Mg (4 at 2.91 and 4 at 2.99 Å) and 2 Ca at 3.84 Å [icosahedron]", "Mg2": "10 Mg at 2.87 to 3.25 Å and 2 Ca at 3.85 Å [icosahedron]", "Mg3": "1 Rh at 2.79 Å, 9 Mg at 2.91 to 3.44 Å and 2 Ca at 3.53 and 3.67 Å [distorted icosahedron]", "Mg4": "1 Rh at 2.90 Å, 12 Mg at 2.97 to 3.73 Å and 1 Ca at 3.52 Å", "Rh": "10 Mg (4 at 2.79, 2 at 2.87 and 4 at 2.90 Å) and 2 Ca at 3.86 Å [icosahedron]"}, "lowest_mixture_of_other_formulas": [{"formula": "Mg44Rh7", "space_group": "F-43m", "share_of_atoms": 0.56, "formation_energy_eV_per_atom": -0.228, "structure_is_from": "the Materials Project"}, {"formula": "CaMg2", "space_group": "P6_3/mmc", "share_of_atoms": 0.231, "formation_energy_eV_per_atom": -0.131, "structure_is_from": "the Materials Project"}, {"formula": "Mg", "share_of_atoms": 0.209}], "energy_above_that_mixture_meV_per_atom": 43}, "structure": {"cell": {"a": 5.734, "b": 14.284, "c": 7.675, "beta": 111.45}, "sites": [["Ca", "2a", 0, 0, 0], ["Mg", "2c", 0, 0, 0.5], ["Mg", "4e", 0.25, 0.25, 0], ["Mg", "8j", 0.0938, 0.3968, 0.224], ["Mg", "8j", 0.199, 0.1666, 0.3628], ["Rh", "2d", 0, 0.5, 0.5]], "relaxed_in": "r²SCAN", "before_relaxation": {"source": "a calculated one from the Alexandria database", "space_group": "C2/m", "cell": {"a": 5.706, "b": 14.492, "c": 7.694, "beta": 111.48}, "sites": [["Ca", "2a", 0, 0, 0], ["Mg", "2c", 0, 0, 0.5], ["Mg", "4e", 0.25, 0.25, 0], ["Mg", "8j", 0.0927, 0.3977, 0.2226], ["Mg", "8j", 0.1968, 0.1662, 0.3634], ["Rh", "2d", 0, 0.5, 0.5]]}}, "notes_on_the_results": {"notes": ["No moments survive from a start with parallel spins."]}, "run_times": {"relaxation_and_ground_state": ["The learned potential PET-MAD, first guess at the structure, which DFT may not use (13 atoms): 14 s on 4 vCPUs (AMD EPYC).", "r²SCAN single point, 2 runs (13 atoms): 14 s (120 k-points, light settings) and 20 s (36 k-points, spin-polarised) on 4 vCPUs (AMD EPYC).", "r²SCAN single point, 2 runs (13 atoms): 11 s (120 k-points, spin-polarised, light settings) and 17 s (375 k-points) on 16 vCPUs (AMD EPYC).", "r²SCAN relaxation, 2 runs (13 atoms): 15 s (160 k-points, 5 steps) and 21 s (375 k-points, 4 steps) on 16 vCPUs (AMD EPYC).", "r²SCAN single point with band energies (13 atoms, 192 k-points, bands at 243 k-points): 18 s on 16 vCPUs (AMD EPYC).", "Together these used 25 vCPU-minutes."]}}